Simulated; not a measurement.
{"formula": "TiNBr", "space_group": "Pmmn", "property": "point defect", "of": {"defect": "C on N's site"}, "method": {"name": "DD-RSH-CAM supercell at one k-point, with the atoms held where r²SCAN+rVV10 left them after a search in PBEsol, and corrected for its size", "program": "VASP 6.6.1, with our DFT code for the band gap and the permittivities, and pydefect 0.10.1 for the correction", "known_error": "Four deep acceptors' levels were 0.4 to 1.2 eV deeper than measured."}, "notes": ["Charges from +3 to −1 were calculated, in a supercell of 48 atoms whose images lie 10.3 Å apart. There, at one mean-value k-point, away from Γ, VASP relaxed 15 defect structures with PBEsol, and then, with r²SCAN+rVV10, the best at each charge that the defect held. A relaxation stops, often at its first step in the second functional, once it is predicted to gain under 4 meV more in the first or 8 meV in the second, and that gain is counted. One that runs out of steps may have up to 50 meV left. The size correction (after Kumagai and Oba) uses a static permittivity of 5 to 78 by axis.", "VASP then ran DD-RSH-CAM on four of the defect's structures and on the perfect cell, with the atoms held. Those are the states that were stable in r²SCAN or might become so, and the hybrid hasn't tested any other charge. The valence-band top is the perfect cell's highest level, moved by r²SCAN's step from its k-point to the true top, and the gap of 2.2 eV is DD-RSH-CAM's by our DFT code. DD-RSH-CAM's share of exact exchange falls from 100% at short range to 13% at long range, which is the inverse of the crystal's electronic permittivity, and is half way between at 0.4 Å. Where a band edge is made of d levels whose shell isn't full, DD-RSH-CAM's gap can be far too wide: by 1 to 3 eV in the monoxides from MnO to NiO (Liu et al., 2020, J. Phys.: Condens. Matter 32, 015502). In our tests it is 0.7 eV too wide in TiO₂, whose shell is empty, and in LiCoO₂, whose cobalt has no moment, it is 6.5 eV where HSE06 gives 4.2."], "caution": "Some of these results are doubtful; see the notes after them.", "values": {"host_band_gap_eV": 2.19, "stable_charges": null, "transition_levels": [{"charges": "+3/-1", "above_valence_band_eV": null, "below_conduction_band_eV": null}]}, "structure": {"origin_choice": 2, "cell": {"a": 3.354, "b": 3.913, "c": 8.333}, "sites": [["Ti", "2a", 0.25, 0.25, 0.0903], ["N", "2b", 0.25, 0.75, 0.041], ["Br", "2b", 0.25, 0.75, 0.6718]], "relaxed_in": "r²SCAN+rVV10", "starting_structure": "a measured one from the Crystallography Open Database"}, "ground_state": {"method": "r²SCAN+rVV10", "program": "our DFT code", "energy_above_hull_meV_per_atom": 0, "magnetic_order": "none"}, "notes_on_the_results": {"notes": ["As the Fermi level rises through the gap, the defect's charge seems to go from +3 to −1. (+3/−1) isn't settled: at a charge of +2, the search for a trapped electron found only one that has at most a quarter of its orbital on any one atom, and whose depth this method can't give. Such a carrier can still be a small polaron that one atom shares with its neighbours. By r²SCAN or r²SCAN+rVV10, with the self-interaction taken out, most that we examined had over two thirds of their orbital on seven atoms. Whatever that state's energy, the charges +3 and +1 cross 1.56 eV above the valence-band top and 0.62 eV below the conduction-band bottom. The charge of −1 may not be stable at all, since the state at a charge of +2 may lie lower.", "Counting from the valence-band top, the study from r²SCAN+rVV10's energies, in HSE06's gap of 1.6 eV, has (+3/−1) unsettled at 0.88 eV.", "At a charge of −1, it has 4 Ti at 2.01 Å, where N had 4 Ti at 2.00 Å. At a charge of +3, it has 1 N at 1.29 Å and 2 Ti at 2.08 to 2.12 Å, where N had 4 Ti at 2.00 Å (of which 2 Ti are now 2.36 to 2.60 Å away), and lies 0.6 Å off the site, and one N atom has moved 0.8 Å towards the defect's site.", "At a charge of +3, DD-RSH-CAM leaves a force of 0.8 eV/Å, net of any in the perfect cell, on an atom, so that state might gain up to some tenths of an eV by relaxing.", "These further numbers aren't settled. By DD-RSH-CAM's own states, at +3, +1, 0 and −1, (+3/−1) lies 0.95 eV below the conduction-band bottom.", "No charge more positive than +3 was calculated, though it may reach one, so a level may be missing. Only the nearest neighbours are listed, so longer bonds may be left out.", "The remaining notes are on the crystal's structure and ground state.", "At its size, the gap in r²SCAN+rVV10 is typically 20 to 40% too narrow, by our tests, and can be under half the real one."]}, "run_times": {"this_property": ["Our DFT code, r²SCAN DFPT permittivity and Born charges with their ground state (6 atoms, 210 k-points, 1,666-point k-mesh for the density and further k-points of its own for the field's response): 2.7 min on 4 vCPUs (Intel Xeon 6975P-C).", "Our DFT code, RPA@r²SCAN dielectric matrix at one q-point with its ground state (6 atoms, 4 k-points, 982 empty bands, 150 eV screening cutoff): 10 s on 16 vCPUs (Intel Xeon).", "Our DFT code, DD-RSH-CAM single point (6 atoms, 128 k-points): 26 s on 16 vCPUs (Intel Xeon).", "Our DFT code, r²SCAN single point, 2 runs (6 atoms): 5 s (336 k-points) and 7 s (80 k-points) on 4 vCPUs.", "Our DFT code, r²SCAN single point with band energies, 2 runs (6 atoms, 210 k-points): 4 s (bands at 12 k-points) and 13 s (bands at 219 k-points) on 4 vCPUs.", "Our DFT code, HSE06 single point (6 atoms, 128 k-points): 12 s on 16 vCPUs (Intel Xeon).", "Our DFT code, r²SCAN single point with band energies (6 atoms, 216 k-points, bands at 4 k-points): 7 s on 4 vCPUs (Intel Xeon).", "Our DFT code, r²SCAN DFPT Γ-point phonons, permittivity and Born charges with their ground state (6 atoms, 210 k-points, 1,666-point k-mesh for the density and further k-points of its own for the field's response): 2.3 min on 16 vCPUs (Intel Xeon).", "pydefect, finite-size charge corrections, 24 runs: 2 to 4 s each on 4 vCPUs (Intel Xeon), summing to 55 s.", "Its runs, timed or not, include those on the perfect crystal, and the semilocal search for the defect's structures."]}}